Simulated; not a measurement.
{"formula": "ZrTe", "space_group": "P4/nmm", "property": "relaxed structure and formation energy", "method": {"name": "r²SCAN+rVV10", "program": "dft", "known_error": "On layered crystals in our tests, it missed measured formation enthalpies by 0.08 eV per atom and volumes by 1.9% on average. Its competing phases and elements may have used one too. Put on one zero, their energies agreed within 0.13 meV per atom in nine of ten, but about one magnetic run in fifty ended in another state."}, "notes": ["A learned potential took the relaxation's first steps, and DFT finished it. No distortion of lower symmetry was looked for, except any that an order of spins or orbitals brings, so the crystal may be unstable against one.", "The values with spin–orbit coupling rest on a further run, with no atom moved. All the others leave it out.", "The hull is built from a list of measured and predicted phases of these elements, in the same method. Most of those were relaxed by a learned potential and then loosely by DFT, which in a few left the potential's cell as it was.", "In our tests the cohesive energies of 22 transition metals missed by 0.4 eV per atom on average, and a compound carries its elements' errors in proportion.", "The states at the Fermi level are averaged over about 0.1 eV.", "The formation energy is relative to ω-Zr (lower in r²SCAN+rVV10 than its usual form) and trigonal Te."], "values": {"formation_energy_eV_per_atom": -1.02, "energy_above_hull_meV_per_atom": 54, "cohesive_energy_eV_per_atom": 5.26, "band_gap_eV": 0.0, "states_at_fermi_level_per_eV_per_atom": 0.37, "unenhanced_sommerfeld_coefficient_mJ_per_K2_per_mol_of_atoms": 0.88, "density_g_per_cm3": 7.19, "volume_Å3_per_atom": 25.28, "magnetic_order": "none", "formation_energy_with_spin_orbit_eV_per_atom": -1.014, "band_gap_with_spin_orbit_eV": 0.0, "states_at_fermi_level_with_spin_orbit_per_eV_per_atom": 0.36, "dimensions_of_bonding": 2, "is_polar": false, "nearest_neighbours_Å": {"Zr–Te": 2.94}, "neighbours": {"Zr": "5 Te (4 at 2.94 and 1 at 3.04 Å) and 8 Zr (4 at 3.24 and 4 at 3.79 Å) [1 more Te at 4.01 Å]", "Te": "5 Zr (4 at 2.94 and 1 at 3.04 Å)"}, "lowest_mixture_of_other_formulas": [{"formula": "Zr5Te4", "space_group": "I4/m", "share_of_atoms": 0.562, "formation_energy_eV_per_atom": -0.98, "structure_is_from": "the Materials Project"}, {"formula": "Zr3Te4", "space_group": "P6_3/m", "share_of_atoms": 0.438, "formation_energy_eV_per_atom": -1.077, "structure_is_by_analogy": true}], "energy_above_that_mixture_meV_per_atom": 2}, "measured": ["Measured on ZrTe (P-6m2): volume 23.68 Å³/atom (diffraction).", "Measured on ZrTe (P-6m2): volume 23.63 Å³/atom (diffraction)."], "structure": {"origin_choice": 2, "cell": {"a": 3.788, "c": 7.05}, "sites": [["Zr", "2c", 0.25, 0.25, 0.1295], ["Te", "2c", 0.25, 0.25, 0.6986]], "relaxed_in": "r²SCAN+rVV10", "before_relaxation": {"source": "a calculated one from the Alexandria database", "space_group": "P4/nmm", "origin_choice": 2, "cell": {"a": 3.796, "c": 7.149}, "sites": [["Zr", "2c", 0.25, 0.25, 0.1264], ["Te", "2c", 0.25, 0.25, 0.6982]]}}, "notes_on_the_results": {"notes": ["Through its 5 Te, Zr shares edges with 8 Zr, and corners with 4 Zr (Zr–Te–Zr 131°).", "The strongest bonds, judged by their lengths, form layers, and the shortest contact between those is Te–Te at 3.87 Å.", "The crystal lies 54 meV per atom above another structure of this formula, a measured one (COD 1541211) in space group P-6m2. That structure has a formation energy of −1.074 eV per atom and 24.0 Å³ per atom, and is listed with 2 atoms in its primitive cell. On its own mesh of k-points, that structure's gap is zero in r²SCAN+rVV10.", "The relaxed crystal is itself among the listed phases, one built by analogy with a form of ZrS.", "No lower state came from starting with parallel spins."]}, "run_times": {"relaxation_and_ground_state": ["The learned potential PET-MAD, first guess at the structure, which DFT may not use (4 atoms): 15 s on 4 vCPUs (Intel Xeon).", "r²SCAN+rVV10 single point, 4 runs (4 atoms): from 7 s (100 k-points, spin-polarised) to 15 s (300 k-points, spin-polarised, light settings) on 4 vCPUs (AMD EPYC), summing to 36 s.", "r²SCAN+rVV10 relaxation (4 atoms, 384 k-points, 7 steps): 13 s on 4 vCPUs (AMD EPYC).", "r²SCAN+rVV10 relaxation (4 atoms, 2,028 k-points, 5 steps): 10 s on 16 vCPUs (AMD EPYC).", "r²SCAN+rVV10 single point with band energies (4 atoms, 432 k-points, bands at 205 k-points): 25 s on 4 vCPUs (AMD EPYC).", "r²SCAN+rVV10 single point with density of states (4 atoms, 1,600 k-points): 19 s on 4 vCPUs (AMD EPYC).", "r²SCAN+rVV10+SOC single point with density of states (4 atoms, 1,600 k-points): 16 s on 16 vCPUs (AMD EPYC).", "Together these used 14 vCPU-minutes."]}}